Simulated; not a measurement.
{"formula": "NdBi3O4Br4", "space_group": "Amm2", "property": "effective masses", "method": {"name": "r²SCAN+rVV10 without spin–orbit coupling or phonons, as the bare bands' conductivity masses, averaged over each edge's carriers at 300 K", "program": "Our DFT code and BoltzTraP2 26.3.1 (and our DFT code for the ground state's spin–orbit coupling)", "known_error": "Without spin–orbit coupling, masses in compounds of Tl, Pb, Bi, Po or At can be far off, and in our tests on two lead chalcogenides were about four times the measured ones or more."}, "notes": ["The layers lie in the ab plane.", "A carrier's mass is the harmonic mean over directions.", "The distance to the next band is the least at one k-point, among the states within 0.1 eV of the edge.", "Spin–orbit coupling on its heavy atoms can change the masses markedly.", "Real 4f levels, which are left out, can lie within the gap, and then take the place of a band edge.", "Coordinates of k are in the reciprocal axes of the conventional cell.", "The remaining notes are on the crystal's structure and ground state.", "Nd is calculated as trivalent, with its 4f electrons held in the core, so their moment and levels are left out. Its PAW file is pslibrary's, regenerated with an added f projector that was set by agreement with VASP.", "The gap in r²SCAN+rVV10 is usually too narrow, but the 4f levels that are left out, above all Pr's and Tb's, can really lie inside a wide gap, and make the real one narrower still.", "With spin–orbit coupling a gap in r²SCAN+rVV10 is usually too narrow, so it needn't be nearer the real one than the gap without."], "caution": "The crystal's structure or ground state is in some doubt; see the notes after the results.", "values": {"electron_mass_mₑ": 0.32, "electron_masses_by_direction_mₑ": null, "electron_mass_within_layers_mₑ": null, "electron_density_of_states_mass_mₑ": 0.33, "effective_density_of_conduction_states_at_300_K_per_cm3": 4.8e+18, "conduction_bottom_at": "zone-boundary point k = (0, 0, 1)", "distance_to_the_next_conduction_band_eV": 1.44, "hole_mass_mₑ": 2.1, "hole_masses_by_direction_mₑ": null, "hole_mass_within_layers_mₑ": null, "hole_density_of_states_mass_mₑ": 4.0, "effective_density_of_valence_states_at_300_K_per_cm3": 2e+20, "valence_top_at": "zone-boundary point k = (0.5, 0, 1)", "distance_to_the_next_valence_band_eV": 0.08}, "structure": {"cell": {"a": 3.939, "b": 7.883, "c": 16.188}, "sites": [["Nd", "2a", 0, 0, 0], ["Bi", "2a", 0, 0, 0.4913], ["Bi", "4e", 0.5, 0.2467, 0.8429], ["O", "2b", 0.5, 0, 0.4193], ["O", "2b", 0.5, 0, 0.9179], ["O", "4d", 0, 0.2439, 0.4186], ["Br", "2a", 0, 0, 0.2465], ["Br", "2a", 0, 0, 0.7454], ["Br", "4e", 0.5, 0.2387, 0.0904]], "relaxed_in": "r²SCAN+rVV10", "starting_structure": "a calculated one, made by putting other elements into a structure from the Materials Project or the Crystallography Open Database and relaxing it with the learned potential PET-OMat"}, "ground_state": {"method": "r²SCAN+rVV10", "program": "Our DFT code, and our DFT code for spin–orbit coupling", "energy_above_hull_meV_per_atom": 0, "magnetic_order_without_4f_moments": "none"}, "notes_on_the_results": {"notes": ["The remaining notes are on the crystal's structure and ground state.", "The crystal's relaxation moved far from the starting structure.", "The earlier builds can't add it with PAW files that hold 4f electrons in the core. The two runs' gaps are 2.27 eV with the coupling and 2.70 eV without it, and the gap that is given adds that change to the ground state's own."]}, "run_times": {"this_property": ["Our DFT code, r²SCAN+rVV10 single point with band energies (12 atoms, 32 k-points, bands at 45 k-points): 41 s on 4 vCPUs (Intel Xeon).", "Our DFT code, r²SCAN+rVV10 single point with band energies, 5 runs (12 atoms, 32 k-points): from 20 s (bands at 88 k-points) to 61 s (bands at 320 k-points) on 16 vCPUs (Intel Xeon), summing to 2.7 min.", "BoltzTraP2, band interpolation and Boltzmann transport (12 atoms, 6 bands, 630 irreducible k-points): 27 s on 4 vCPUs (AMD EPYC).", "Together these used 48 vCPU-minutes."]}}